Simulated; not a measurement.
{"formula": "Zn3Se2S", "space_group": "Cc", "property": "electric field gradients and quadrupole couplings", "method": {"name": "r²SCAN", "program": "dft", "known_error": "In our tests on 74 crystals, 83 quadrupole couplings of various elements lay typically 10% from the measured ones, and within 25% four times in five, though small ones can be far off."}, "notes": ["The gradients are for atoms at rest. Vzz is the tensor's principal value of largest size. A coupling is the size of eQVzz/h, for the isotope's tabulated quadrupole moment Q (Stone, IAEA, INDC(NDS)-0833, 2021). A site's number counts its element's sites in the structure's order.", "The remaining notes are on the crystal's structure and ground state.", "The gap in r²SCAN is typically 20 to 30% too narrow, by our tests."], "caution": "Some of these results are doubtful; see the notes after them.", "structure": {"cell": {"a": 6.825, "b": 11.823, "c": 6.822, "beta": 109.44}, "sites": [["Zn", "4a", 0, 0.0775, 0], ["Zn", "4a", 0.0034, 0.2432, 0.513], ["Zn", "4a", 0.0186, 0.4165, 0.0135], ["Se", "4a", 0.3817, 0.084, 0.1335], ["Se", "4a", 0.3826, 0.2521, 0.6334], ["S", "4a", 0.3823, 0.4187, 0.1342]], "relaxed_in": "r²SCAN", "starting_structure": "a calculated one from the Alexandria database"}, "values": {"sites": {"Zn1": {"Vzz_1e21_V_per_m2": -0.81, "asymmetry": 0.84, "Vzz_axis": "at 27° to its shortest bond (to S)", "isotope": "67Zn", "quadrupole_coupling_size_MHz": 2.4, "highest_NQR_line_MHz": 0.651}, "Zn2": {"Vzz_1e21_V_per_m2": -0.74, "asymmetry": 0.18, "Vzz_axis": "towards a neighbouring S", "isotope": "67Zn", "quadrupole_coupling_size_MHz": 2.19, "highest_NQR_line_MHz": 0.653}, "Zn3": {"Vzz_1e21_V_per_m2": -0.72, "asymmetry": 0.42, "Vzz_axis": "towards a neighbouring S", "isotope": "67Zn", "quadrupole_coupling_size_MHz": 2.13, "highest_NQR_line_MHz": 0.62}, "Se1": {"Vzz_1e21_V_per_m2": -1.9, "asymmetry": 0.42}, "Se2": {"Vzz_1e21_V_per_m2": -1.14, "asymmetry": 0.58}, "S": {"Vzz_1e21_V_per_m2": 0.53, "asymmetry": 0.25, "isotope": "33S", "quadrupole_coupling_size_MHz": 0.888, "highest_NQR_line_MHz": 0.448}}}, "ground_state": {"method": "r²SCAN", "program": "dft", "energy_above_hull_meV_per_atom": 5, "magnetic_order": "none"}, "notes_on_the_results": {"notes": ["Where the asymmetry is near 1, Vzz's sign and axis say little."]}, "run_times": {"this_property": ["r²SCAN single point with electric field gradients (12 atoms, 180 k-points): 40 s on 4 vCPUs (AMD EPYC)."]}}